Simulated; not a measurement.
{"formula": "OsCl2F3", "space_group": "P-1", "property": "Mössbauer parameters", "of": {"nucleus": "189Os"}, "method": {"name": "r²SCAN+rVV10", "program": "dft", "known_error": "These runs use the DFT code's usual PAW data, as the ground state did."}, "notes": ["The parameters are for atoms at rest. Velocities are for the γ ray of 36.2 keV. The coupling is eQVzz, for the ground level's tabulated quadrupole moment Q of +860 mb (Stone, IAEA, INDC(NDS)-0833, 2021).", "The hyperfine field rests on the calculated magnetic order, leaves out its orbital and dipolar parts, which can be as large, and isn't given as a value. It has hardly been tested at this nucleus, and may be several times off.", "The isomer shift is against a source of ¹⁸⁹Ir, from the density at the nucleus by a straight line that is fitted to the measured shifts of 5 sites. So few sites, none of them in an alloy, make the known error itself unsure, and three of them are complex ions, which we calculated in salts of our own choice. We haven't compared this nucleus's calculated couplings with measured ones.", "Spin–orbit coupling is left out, which can move the gradients at and beside Os. In our tests it moved some heavy elements' by next to nothing, and Bi's in Bi₂Se₃ by over half.", "The gradients are those of the magnetic state, whose order, uneven filling of the orbitals or slight distortion can give a site a gradient or an asymmetry that the structure's symmetry forbids.", "The gradient at Os depends on how its open d shell is filled, which spin–orbit coupling, left out here, can change. In our tests on four salts of Fe with nearly degenerate d orbitals, the splittings were mostly 1.6 to 3 times too large.", "The remaining notes are on the crystal's structure and ground state.", "Without a U, the gap in r²SCAN+rVV10 of a compound with moments on an open d shell can be several times too narrow.", "With spin–orbit coupling a gap in r²SCAN+rVV10 is usually too narrow, so it needn't be nearer the real one than the gap without.", "The magnetic orders were compared without spin–orbit coupling, which is strong on Os, and can change which is lowest.", "r²SCAN+rVV10 can choose the wrong magnetic order, or give one to a crystal that really has none."], "structure": {"cell": {"a": 5.795, "b": 6.294, "c": 6.804, "alpha": 71.62, "beta": 74.6, "gamma": 84.64}, "sites": [["Os", "2i", 0.122, 0.2007, 0.2834], ["Cl", "2i", 0.2896, 0.5157, 0.2366], ["Cl", "2i", 0.4646, 0.0063, 0.2506], ["F", "2i", 0.0629, 0.1021, 0.6063], ["F", "2i", 0.1235, 0.2459, 0.001], ["F", "2i", 0.1885, 0.6729, 0.6724]], "relaxed_in": "r²SCAN+rVV10", "starting_structure": "a calculated one from the Alexandria database"}, "values": {"sites": {"Os": {"isomer_shift_mm_per_s": 0.21, "quadrupole_coupling_mm_per_s": -22.22, "Vzz_1e21_V_per_m2": -31.2, "asymmetry": 0.36, "Vzz_axis": "towards a neighbouring F", "contact_hyperfine_field_T": null}}}, "ground_state": {"method": "r²SCAN+rVV10", "program": "dft", "energy_above_hull_meV_per_atom": 25, "magnetic_order": "antiferromagnetic"}, "notes_on_the_results": {"notes": ["At Os the calculation gives a contact hyperfine field of size 101.3 T.", "By Löwdin's projections in the DFT code, Os's d orbitals hold 5.74 electrons, and dxy + dx²−y² − (dxz + dyz)/2 − dz² is −0.10, with z along the axis of Vzz. These counts move charge from anions to cations, so they compare only between sites with like neighbours, and to about 0.03 electron. A positive imbalance makes Vzz more positive, but uneven p orbitals, which aren't counted, often outweigh it."]}, "run_times": {"this_property": ["r²SCAN+rVV10 single point with electric field gradients (12 atoms, 180 k-points, spin-polarised): 4.6 min on 4 vCPUs (Intel Xeon).", "r²SCAN+rVV10 single point (12 atoms, 180 k-points, spin-polarised): 45 s on 16 vCPUs (Intel Xeon).", "Together these used 30 vCPU-minutes."]}}